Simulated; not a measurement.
{"formula": "CdVO3", "space_group": "Pnma", "property": "phonon spectrum", "method": {"name": "harmonic phonons by finite displacements in r²SCAN+U", "program": "The DFT code for the forces and phonopy 4.13 for the interpolation, with our own scripts for the force constants and sums", "known_error": "In our tests of r²SCAN on magnetic insulators, mostly with a U, the highest optical frequency at Γ, without any longitudinal shift, was typically 1% from the measured one and at worst 35% (17 crystals), and the entropy, which lacks the spins' part, up to 22% too low (4)."}, "notes": ["The force constants are from frozen waves at 8 distinct wavevectors, on a superlattice that is at least 7 Å across.", "The LO–TO splitting is from Born charges and ε∞ found by perturbation theory with PBEsol+U, on the crystal as relaxed in PBEsol+U, with a U of 2.4 eV on V, so the longitudinal modes and the highest frequency are less sure than the rest.", "The optical frequencies at Γ are without the shift of the longitudinal modes.", "On a superlattice under 10 Å across the displacements may be off by 5% or more, since it has few of the long waves on which they rest.", "The sums over the modes are given whether or not the crystal survives to each temperature, and leave out anharmonicity, thermal expansion and the spins' part.", "An instability between the calculated wavevectors could be missed, as could a weak one to a uniform strain.", "The Debye temperature is that of a Debye spectrum with the same mean frequency, and can lie far from the usual one, which rests on the sound waves.", "The dispersion's lines are in the reciprocal axes of the conventional cell, and run from Γ up to the wave that doubles the primitive cell. A point with * is interpolated, which is least sure for the lowest branches, and can make a real mode imaginary. At ζ = 0 the longitudinal modes have their shift for that direction. On a superlattice under 10 Å across, a low mode with * can be off by half or more, as one was in our test of HfVGe.", "Wavevectors q are in the reciprocal axes of the conventional cell.", "The remaining notes are on the crystal's structure and ground state.", "r²SCAN+U can choose the wrong magnetic order, or give one to a crystal that really has none.", "A U can give moments to a compound with one d electron that really has none, as it does the metal SrVO₃, and VO₂, whose ions really pair."], "structure": {"cell": {"a": 14.31, "b": 3.574, "c": 5.254}, "sites": [["Cd", "4c", 0.1802, 0.25, 0.127], ["V", "4c", 0.4186, 0.25, 0.0807], ["O", "4c", 0.056, 0.25, 0.4556], ["O", "4c", 0.3071, 0.25, 0.8874], ["O", "4c", 0.3889, 0.25, 0.3878]], "relaxed_in": "r²SCAN+U (U = 1 eV on V)", "starting_structure": "a measured one from the Crystallography Open Database"}, "values": {"has_imaginary_modes": false, "highest_frequency_cm-1": 947, "optical_frequencies_at_gamma_cm-1": [49, 51, 73, 75, 86, 90, 104, 105, 109, 138, 139, 144, 146, 155, 169, 190, 193, 196, 197, 213, 219, 225, 237, 237, 249, 285, 290, 315, 321, 343, 358, 359, 364, 376, 376, 385, 392, 432, 450, 475, 480, 545, 550, 550, 570, 570, 593, 601, 608, 639, 645, 654, 654, 868, 881, 890, 896], "highest_longitudinal_frequency_at_gamma_cm-1": 946, "frequencies_at_zone_boundary_cm-1": {"q = (1/2, 0, 0)": [29, 29, 31, 31, 59, 59, 82, 82, 91, 91, 107, 107, 145, 145, 145, 145, 164, 164, 195, 195, 201, 201, 220, 220, 223, 223, 247, 247, 288, 288, 318, 318, 350, 350, 369, 369, 370, 370, 390, 390, 441, 441, 483, 483, 550, 550, 570, 570, 595, 595, 621, 621, 654, 654, 659, 659, 882, 882, 894, 894], "q = (1/2, 0, 1/2)": [65, 65, 67, 67, 77, 77, 80, 80, 84, 84, 112, 112, 129, 129, 150, 150, 174, 174, 174, 174, 182, 182, 232, 232, 241, 241, 247, 247, 306, 306, 323, 323, 358, 358, 368, 368, 374, 374, 386, 386, 433, 433, 439, 439, 552, 552, 570, 570, 572, 572, 610, 610, 613, 613, 654, 654, 909, 909, 941, 941], "q = (0, 0, 1/2)": [65, 65, 67, 67, 78, 78, 80, 80, 84, 84, 112, 112, 126, 126, 152, 152, 172, 172, 176, 176, 182, 182, 232, 232, 241, 241, 247, 247, 306, 306, 323, 323, 358, 358, 368, 368, 374, 374, 388, 388, 432, 432, 439, 439, 551, 551, 570, 570, 572, 572, 606, 606, 617, 617, 654, 654, 909, 909, 942, 942], "q = (0, 1/2, 0)": [75, 75, 76, 76, 108, 108, 110, 110, 130, 130, 136, 136, 165, 165, 166, 166, 191, 191, 193, 193, 248, 248, 248, 248, 273, 273, 275, 275, 302, 302, 313, 313, 372, 372, 375, 375, 426, 426, 429, 429, 450, 450, 462, 462, 501, 501, 520, 520, 552, 552, 572, 572, 699, 699, 700, 700, 848, 848, 848, 848], "q = (1/2, 1/2, 0)": [75, 75, 75, 75, 109, 109, 109, 109, 133, 133, 133, 133, 165, 165, 165, 165, 192, 192, 192, 192, 248, 248, 248, 248, 275, 275, 275, 275, 307, 307, 307, 307, 373, 373, 373, 373, 428, 428, 428, 428, 457, 457, 457, 457, 508, 508, 508, 508, 564, 564, 564, 564, 700, 700, 700, 700, 848, 848, 848, 848], "q = (0, 1/2, 1/2)": [76, 76, 79, 79, 103, 103, 104, 104, 131, 131, 133, 133, 142, 142, 150, 150, 177, 177, 182, 182, 249, 249, 260, 260, 278, 278, 280, 280, 318, 318, 337, 337, 369, 369, 383, 383, 417, 417, 428, 428, 450, 450, 455, 455, 502, 502, 505, 505, 559, 559, 561, 561, 690, 690, 690, 690, 865, 865, 865, 865], "q = (1/2, 1/2, 1/2)": [78, 78, 78, 78, 103, 103, 103, 103, 133, 133, 133, 133, 145, 145, 145, 145, 180, 180, 180, 180, 254, 254, 254, 254, 279, 279, 279, 279, 328, 328, 328, 328, 375, 375, 375, 375, 424, 424, 424, 424, 452, 452, 452, 452, 504, 504, 504, 504, 560, 560, 560, 560, 690, 690, 690, 690, 865, 865, 865, 865]}, "dispersion_cm-1": {"(ζ, 0, 0)": {"ζ = 0": [0, 0, 0, 49, 51, 74, 75, 86, 90, 104, 105, 109, 138, 144, 146, 149, 155, 169, 193, 196, 197, 204, 213, 219, 225, 237, 237, 249, 285, 290, 315, 321, 343, 358, 359, 364, 376, 380, 385, 392, 432, 450, 475, 489, 550, 550, 570, 570, 593, 601, 608, 639, 645, 654, 654, 654, 881, 885, 890, 896], "ζ = 1/4*": [15, 16, 28, 43, 45, 77, 80, 81, 85, 100, 105, 108, 141, 144, 145, 148, 159, 168, 193, 196, 198, 204, 214, 220, 225, 229, 243, 249, 286, 289, 316, 320, 345, 355, 363, 366, 374, 377, 387, 392, 435, 447, 478, 487, 550, 550, 570, 570, 594, 598, 613, 630, 654, 654, 654, 656, 881, 884, 891, 895], "ζ = 1/2": [29, 29, 31, 31, 59, 59, 82, 82, 91, 91, 107, 107, 145, 145, 145, 145, 164, 164, 195, 195, 201, 201, 220, 220, 223, 223, 247, 247, 288, 288, 318, 318, 350, 350, 369, 369, 370, 370, 390, 390, 441, 441, 483, 483, 550, 550, 570, 570, 595, 595, 621, 621, 654, 654, 659, 659, 882, 882, 894, 894]}, "(0, ζ, 0)": {"ζ = 0": [0, 0, 0, 49, 51, 73, 75, 86, 90, 104, 105, 109, 138, 139, 146, 153, 155, 169, 190, 193, 196, 197, 213, 219, 225, 237, 237, 249, 285, 290, 315, 321, 343, 358, 359, 376, 376, 385, 392, 394, 432, 450, 475, 480, 545, 550, 550, 570, 593, 601, 608, 639, 645, 654, 654, 688, 868, 881, 890, 896], "ζ = 1/4*": [53, 64, 69, 71, 74, 85, 91, 104, 109, 112, 123, 123, 140, 145, 164, 174, 178, 188, 199, 201, 224, 227, 233, 237, 238, 240, 264, 278, 302, 309, 333, 342, 343, 352, 355, 363, 402, 403, 424, 426, 432, 438, 447, 468, 503, 537, 538, 546, 553, 571, 578, 598, 690, 693, 693, 697, 855, 856, 872, 875], "ζ = 1/2": [75, 75, 76, 76, 108, 108, 110, 110, 130, 130, 136, 136, 165, 165, 166, 166, 191, 191, 193, 193, 248, 248, 248, 248, 273, 273, 275, 275, 302, 302, 313, 313, 372, 372, 375, 375, 426, 426, 429, 429, 450, 450, 462, 462, 501, 501, 520, 520, 552, 552, 572, 572, 699, 699, 700, 700, 848, 848, 848, 848]}, "(0, 0, ζ)": {"ζ = 0": [0, 0, 0, 49, 51, 73, 75, 86, 90, 104, 105, 112, 139, 140, 144, 146, 169, 178, 190, 193, 196, 197, 216, 219, 225, 237, 237, 249, 285, 290, 315, 321, 343, 358, 364, 370, 376, 376, 385, 392, 432, 461, 475, 480, 545, 550, 550, 570, 570, 601, 608, 608, 639, 654, 654, 667, 868, 890, 896, 946], "ζ = 1/4*": [38, 43, 58, 59, 63, 72, 78, 87, 91, 97, 107, 114, 129, 129, 142, 144, 166, 174, 183, 187, 189, 195, 223, 233, 238, 239, 241, 244, 296, 298, 320, 322, 350, 358, 364, 373, 379, 380, 385, 386, 428, 447, 453, 463, 550, 552, 554, 570, 570, 592, 604, 610, 620, 642, 654, 654, 888, 903, 921, 947], "ζ = 1/2": [65, 65, 67, 67, 78, 78, 80, 80, 84, 84, 112, 112, 126, 126, 152, 152, 172, 172, 176, 176, 182, 182, 232, 232, 241, 241, 247, 247, 306, 306, 323, 323, 358, 358, 368, 368, 374, 374, 388, 388, 432, 432, 439, 439, 551, 551, 570, 570, 572, 572, 606, 606, 617, 617, 654, 654, 909, 909, 942, 942]}}, "density_of_states": {"bin_width_cm-1": 50, "percent_of_modes": [1, 11, 12, 10, 8, 5, 7, 9, 8, 3, 5, 7, 2, 6, 0, 0, 0, 5, 1]}, "mean_frequency_cm-1": 353, "mean_frequency_by_element_cm-1": {"Cd": 122, "V": 368, "O": 425}, "debye_temperature_of_the_mean_frequency_K": 677, "widest_gap_cm-1": 145, "branch_groups": [{"branches": 44, "range_cm-1": [0, 489], "kinetic_energy_percent": {"O": 52, "Cd": 27, "V": 21}}, {"branches": 12, "range_cm-1": [498, 701], "kinetic_energy_percent": {"O": 83, "V": 17}}, {"branches": 4, "range_cm-1": [846, 947], "kinetic_energy_percent": {"O": 76, "V": 24}}], "zero_point_energy_meV_per_atom": 65.7, "vibrational_free_energy_meV_per_atom": {"50 K": 65, "100 K": 63, "200 K": 53, "298 K": 34, "600 K": -58, "1000 K": -235}, "vibrational_entropy_J_per_K_mol_atoms": {"50 K": 1.9, "100 K": 6.1, "200 K": 14.4, "298 K": 21.3, "600 K": 36.2, "1000 K": 48.4}, "isochoric_heat_capacity_J_per_K_mol_atoms": {"50 K": 3.8, "100 K": 8.7, "200 K": 15.5, "298 K": 19.1, "600 K": 23.1, "1000 K": 24.2}, "isochoric_specific_heat_at_298_K_J_per_g_K": 0.452, "mean_on_site_force_constant_N_per_m": {"Cd": 131, "V": 552, "O": 214}, "rms_displacement_along_one_axis_at_298_K_Å": {"Cd": 0.093, "V": 0.075, "O": 0.099}, "rms_displacement_along_one_axis_at_0_K_Å": {"Cd": 0.039, "V": 0.038, "O": 0.059}, "rms_displacement_by_axis_at_298_K_Å": {"Cd": {"a": 0.099, "b": 0.084, "c": 0.095}, "V": {"a": 0.072, "b": 0.066, "c": 0.085}, "O": {"a": 0.099, "b": 0.093, "c": 0.104}}}, "ground_state": {"method": "r²SCAN+U", "program": "dft", "energy_above_hull_meV_per_atom": 0, "magnetic_order": "ferromagnetic"}, "notes_on_the_results": {"notes": ["The zone's boundary is listed only where a wave doubles the cell. The softest mode there has 56% of its kinetic energy on Cd, 22% on V and 22% on O, and moves the atoms mostly along c.", "The forces are those of its calculated ferromagnetic order at 0 K."]}, "run_times": {"this_property": ["r²SCAN+U single point, 83 runs (spin-polarised): from 11 s (20 atoms, 96 k-points) to 2.6 min (40 atoms, 48 k-points) on 16 vCPUs, summing to 92 min.", "PBEsol+U single point, 5 runs (20 atoms, spin-polarised): from 8 s (24 k-points, light settings) to 27 s (140 k-points) on 4 vCPUs (AMD EPYC), summing to 65 s.", "PBEsol+U search for the lowest filling of the orbitals, 2 runs (20 atoms, 12 k-points, spin-polarised, light settings): 7 to 9 s each on 4 vCPUs (AMD EPYC).", "PBEsol+U relaxation (20 atoms, 40 k-points, spin-polarised, 7 steps): 17 s on 16 vCPUs (AMD EPYC).", "PBEsol+U single point with band energies, 2 runs (20 atoms, 140 k-points, spin-polarised): 11 s (bands at 9 k-points) and 21 s (bands at 53 k-points) on 16 vCPUs (AMD EPYC).", "PBEsol+U DFPT permittivity and Born charges with their ground state (20 atoms, 100 k-points, further k-points of its own for the field's response, spin-polarised): 1.7 min on 16 vCPUs (AMD EPYC).", "phonopy, phonon spectrum and thermal properties from given force constants (20 atoms): 4 s on 4 vCPUs (AMD EPYC).", "phonopy, phonon density of states from given force constants (20 atoms): 3 s on 4 vCPUs (AMD EPYC).", "phonopy, phonon dispersion from given force constants (20 atoms): 2 s on 4 vCPUs (AMD EPYC).", "Together these used 25 vCPU-hours."]}}